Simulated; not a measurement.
{"formula": "CaC6", "space_group": "R-3m", "property": "Raman spectrum", "method": {"name": "harmonic modes at Γ, from force constants by perturbation theory in r²SCAN", "program": "The DFT code, with our own scripts for the modes and their symmetries", "known_error": "In our tests on 8 metals, half of 23 measured Raman lines were met within 2.1%, but three were 13 to 15% off."}, "notes": ["Only a few kinds of bond are examined in naming a mode's motion, so it may also stretch others.", "The lines' areas aren't calculated.", "The k-points can move a metal's low modes far: in our tests a denser mesh raised one by half in one metal, and made a large imaginary one real in another."], "caution": "Some of these results are doubtful; see the notes after them.", "structure": {"cell": {"a": 4.329, "c": 13.371}, "sites": [["Ca", "3a", 0, 0, 0], ["C", "18g", 0.3332, 0, 0.5]], "relaxed_in": "r²SCAN", "starting_structure": "a calculated one from the Materials Cloud three-dimensional crystals database, as copied in the data set Massive Atomic Diversity"}, "values": {"lines_allowed_by_symmetry": 4, "strongest_line_cm-1": null, "strongest_line_percent_of_area": null, "strongest_line_efficiency_1e-9_per_cm_per_sr": null, "total_efficiency_1e-9_per_cm_per_sr": null, "lines": [{"frequency_cm-1": 440, "symmetry": "Eg", "kinetic_energy_and_motion": "C 100%"}, {"frequency_cm-1": 1126, "symmetry": "Eg", "kinetic_energy_and_motion": "C 100%; stretches C–C"}, {"frequency_cm-1": 1403, "symmetry": "A1g", "kinetic_energy_and_motion": "C 100%; stretches C–C"}, {"frequency_cm-1": 1474, "symmetry": "Eg", "kinetic_energy_and_motion": "C 100%; stretches C–C"}], "optical_modes_by_where_symmetry_allows_them": {"Raman": "A1g + 3Eg", "infrared": "2A2u + 3Eu", "neither Raman nor infrared": "A1u + 2A2g"}}, "ground_state": {"method": "r²SCAN", "program": "dft", "energy_above_hull_meV_per_atom": 37, "magnetic_order": "none"}, "notes_on_the_results": {"notes": ["In r²SCAN the crystal has no gap, so any laser would be in resonance.", "A separate calculation of its harmonic spectrum, by frozen waves, found no imaginary mode at its own wavevectors."]}, "run_times": {"this_property": ["r²SCAN DFPT Γ-point phonons with their ground state (7 atoms, 1,600 k-points): 2.6 min on 16 vCPUs (AMD EPYC)."]}}